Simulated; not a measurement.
{"formula": "MgCdGe2P4", "space_group": "I-4", "property": "thermal expansion", "method": {"name": "the quasi-harmonic approximation to first order (Grüneisen's relation), by finite displacements in r²SCAN", "program": "The DFT code for the forces and stresses, with our own scripts for the phonons and their sums", "known_error": "In our test of r²SCAN on 31 insulators without moments, mostly simple and all bonded in three dimensions, the mean coefficient near 300 K was typically 9% from the measured one, and nine in ten were within 20%, while the seven whose axes were compared, all uniaxial, were typically 1 × 10⁻⁶/K off along an axis and 4 at worst, which a crystal that expands more may exceed."}, "notes": ["The phonons are frozen waves at 3 special wavevectors, in supercells of up to 32 atoms, with the crystal pulled and pushed by up to 0.8%.", "The modes and the stiffness are kept as at 0 K, so above 300 K a real crystal's coefficient usually rises further than these do.", "The full quasi-harmonic approximation, which lets the crystal soften as it swells and here, as a simplification, takes each frequency as a straight line in the strain, tends to overshoot in insulators.", "The listed modes are at the volume of 0 K, and their Grüneisen parameters are for pressure from all sides. A single mode's is less sure than a group's, above all at a low frequency.", "Left out are defects, melting and other changes of phase, and any anharmonicity beyond the modes' shift with strain.", "A mean coefficient is over the directions, and at one temperature unless a range is named. The bulk moduli are Reuss's bound. Those at 0 and 300 K are the static lattice's at those temperatures' volumes, so they have only the softening that comes from swelling. The modes are grouped by frequency, and their Grüneisen parameters are weighted by heat capacity. Those, the thermal pressures and any compliances are at the volume of 0 K with zero-point motion, and the mean coefficient is the thermal pressure over three times the modulus there.", "Wavevectors q are in the reciprocal axes of the conventional cell.", "The remaining notes are on the crystal's structure and ground state.", "The gap in r²SCAN is typically 20 to 30% too narrow, by our tests."], "values": {"mean_linear_expansion_at_300_K_1e-6_per_K": 5.3, "expansion_by_axis_at_300_K_1e-6_per_K": {"a": 7.0, "b": 7.0, "c": 1.8}, "thermal_pressure_by_axis_at_300_K_MPa_per_K": {"a": 1.2, "b": 1.2, "c": 0.96}, "compliances_at_0_K_per_TPa": {"S11 + S12": 10.8, "S13": -6.65, "S33": 19.0}, "mean_linear_expansion_by_temperature_1e-6_per_K": {"100 K": 1.2, "200 K": 4.1, "300 K": 5.3, "400 K": 5.8, "500 K": 6.1, "700 K": 6.3, "1000 K": 6.4, "1300 K": 6.5}, "mean_linear_expansion_from_300_to_1000_K_1e-6_per_K": 6.1, "fully_quasi_harmonic_expansion_at_300_K_1e-6_per_K": 5.4, "mean_gruneisen_parameter_at_300_K": 0.69, "mean_frequency_by_third_of_the_modes_cm-1": {"lowest": 92, "middle": 251, "highest": 368}, "gruneisen_parameter_by_third_of_the_modes": {"lowest": -0.2, "middle": 1.1, "highest": 1.4}, "part_of_mean_expansion_by_third_of_the_modes_1e-6_per_K": {"lowest": -0.6, "middle": 2.7, "highest": 3.2}, "thermal_pressure_at_300_K_MPa_per_K": 1.1, "zero_point_swelling_percent_of_volume": 0.48, "volume_at_300_K_Å3_per_atom": 22.39, "density_at_300_K_g_per_cm3": 3.76, "static_bulk_modulus_GPa": 72, "bulk_modulus_at_0_K_GPa": 71, "bulk_modulus_at_300_K_GPa": 71, "heat_capacity_at_constant_pressure_at_300_K_J_per_K_mol_atoms": 22.0, "specific_heat_at_300_K_J_per_g_K": 0.435, "calculated_wavevectors": [{"at": "q = (1/4, 1/4, 1/2)", "percent_of_zone": 50.0, "modes_as_cm-1_and_gruneisen_parameter": [[51, -0.9], [57, -0.2], [74, -0.2], [85, -0.7], [97, 0.1], [107, -0.5], [126, 0.1], [141, 0.1], [166, 0.7], [203, 1.05], [207, 0.92], [221, 0.89], [274, 1.13], [296, 1.32], [315, 1.23], [321, 1.33], [342, 1.37], [357, 1.44], [362, 1.4], [370, 1.42], [372, 1.41], [373, 1.45], [380, 1.39], [387, 1.35]]}, {"at": "q = (1/4, 1/4, 0)", "percent_of_zone": 25.0, "modes_as_cm-1_and_gruneisen_parameter": [[50, -0.4], [62, 0.2], [79, 0.0], [83, -0.6], [94, 0.5], [109, 0.5], [120, -0.2], [137, 0.0], [162, 0.2], [201, 0.99], [205, 0.94], [235, 0.82], [274, 1.14], [300, 1.27], [311, 1.21], [318, 1.37], [333, 1.38], [349, 1.46], [362, 1.43], [370, 1.52], [373, 1.49], [375, 1.36], [383, 1.39], [395, 1.28]]}, {"at": "q = (1/4, 1/4, 1)", "percent_of_zone": 25.0, "modes_as_cm-1_and_gruneisen_parameter": [[62, -0.4], [67, -0.1], [76, 0.4], [90, -0.8], [99, -0.4], [105, -0.2], [117, -0.1], [132, -0.3], [179, 0.9], [195, 0.96], [209, 1.06], [215, 0.97], [274, 1.13], [292, 1.34], [319, 1.36], [325, 1.18], [352, 1.46], [359, 1.26], [365, 1.41], [366, 1.43], [371, 1.42], [374, 1.47], [379, 1.36], [379, 1.39]]}]}, "structure": {"cell": {"a": 5.76, "c": 10.725}, "sites": [["Mg", "2a", 0, 0, 0], ["Cd", "2c", 0, 0.5, 0.25], ["Ge", "2b", 0, 0, 0.5], ["Ge", "2d", 0, 0.5, 0.75], ["P", "8g", 0.218, 0.2529, 0.6233]], "relaxed_in": "r²SCAN", "starting_structure": "a calculated one from the Open Quantum Materials Database"}, "ground_state": {"method": "r²SCAN", "program": "dft", "energy_above_hull_meV_per_atom": 0, "magnetic_order": "none"}, "notes_on_the_results": {"notes": ["As a check, a set that samples the zone more coarsely (3 special wavevectors, in supercells of up to 16 atoms) gives a mean coefficient of 5.2 × 10⁻⁶/K and a mean Grüneisen parameter of 0.68, both at 300 K. Along an axis the two sets' coefficients differ by up to 0.2 × 10⁻⁶/K. Both sets were chosen by the learned potentials PET-OMAD and PET-MAD, which give 6.5 and 4.6 × 10⁻⁶/K for the mean coefficient at 300 K, on structures that the potentials relaxed and DFT didn't.", "In the coarser set of wavevectors, the Grüneisen parameters of the groups of modes differ by up to 0.04, and their mean frequencies by up to 2%.", "Modes with a negative Grüneisen parameter cancel 13% of what the rest adds to the mean coefficient. In the coarser set that share is 16%.", "In DFT the crystal has no imaginary mode at the wavevectors that were calculated for these numbers, near the volume that zero-point motion gives it. It is stable throughout the zone in the learned potentials PET-OMAD, PET-MAD and PET-OMat, on structures that the potentials relaxed and DFT didn't.", "A separate calculation of its harmonic spectrum, by frozen waves, found no imaginary mode at its own wavevectors."]}, "run_times": {"this_property": ["The learned potential PET-OMAD, relaxation, and quasi-harmonic phonons in supercells (8-atom unit cell): 79 s on 4 vCPUs (Intel Xeon).", "The learned potential PET-MAD, relaxation, and quasi-harmonic phonons in supercells (8-atom unit cell): 1.9 min on 4 vCPUs (Intel Xeon).", "The learned potential PET-OMat, relaxation, and quasi-harmonic phonons in supercells (8-atom unit cell): 81 s on 4 vCPUs (Intel Xeon).", "r²SCAN single point (8 atoms, 128 k-points): 13 s on 4 vCPUs (AMD EPYC).", "r²SCAN single point, 15 runs (8 atoms, 128 k-points): 7 to 12 s each on 4 vCPUs (AMD EPYC), summing to 2.4 min.", "r²SCAN single point, 368 runs: from 7 s (16 atoms, 64 k-points) to 43 s (32 atoms, 36 k-points) on 16 vCPUs, summing to 2.0 h.", "Together these used 32 vCPU-hours."]}}